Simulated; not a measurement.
{"property": "core-level binding energies and their shifts (XPS)", "surface": "Si(100)-(2×1), with one F on each dimer atom", "species": "Sn(NMe2)4 (tetrakis(dimethylamido)tin), after a reaction on the surface. It is split into C6H18FN3Sn (with F from the slab, with no bond to the surface) and C2H6N (bonded to the surface's Si). Within the adsorbate 1 Sn–N bond opened. Within the slab 1 Si–F bond opened.", "structure_from": "r²SCAN+rVV10 in our DFT code relaxed it, after a search with a learned potential. That search was for the whole adsorbate and met this product on the way, so other products may lie lower, and the barrier to it wasn't calculated. In that functional it lies at -1.46 eV from the clean slab and the free adsorbate.", "series": ["Core levels of the products of the adsorption of the compounds M(NMe2)4 on Si(100)-(2×1), with one F on each dimer atom, changing the central atom M", "Core levels of the products of the adsorption of Sn(NMe2)4 on Si(100), changing how the surface is ended"], "slab": "The slab was cut from the bulk crystal, with 7 atomic layers and an H-capped back. The lowest 2 layers and their H are held. Here its cell has 56 Si, 40 H, 8 F, Sn, 8 C and 4 N in all, on 1.18 nm², which makes 0.85 of the added species per nm².", "definition": "A binding energy is the energy that takes one electron out of that atom's core shell, with the other electrons relaxed and the nuclei held, as in the main line of an X-ray photoelectron spectrum (XPS). It counts from the clean face's vacuum level, with the substrate's own lines held where they are on the clean face, as spectra are aligned in practice. A measured spectrum counts from the sample's Fermi level, and so lies several eV lower, so it's the distances between the lines here, the substrate's included, that compare with one. A shift is this line less the other, so that a positive one is a higher binding energy. Its initial-state part is the change in the depth of the shell's Kohn–Sham level without a hole, and its final-state part is the rest, which is negative where the hole is better screened. Satellites, multiplets and vibrations are left out.", "method": "Plane-wave PAW DFT in VASP 6.6.1, in r²SCAN, HSE06 and PBEsol, all on that one structure, with a cutoff of 450 eV, real-space projectors, Gaussian smearing of 0.05 eV, a shifted 2×2 mesh, and the Coulomb kernel cut off across the vacuum. The PAW files are Si_GW, H, F, Sn_d, C and N_GW. Each energy is the difference of two self-consistent total energies, with and without the hole (ΔSCF). The hole is spherical and has no spin, and the rest of the core is frozen. The runs have no spin. The electron leaves the slab. Our own classical correction turns the thin slab, with a hole in every cell, into a thick solid with one hole. It treats the hole as a charge in a layered dielectric (after Komsa and Pasquarello, Phys. Rev. Lett. 110, 095505, 2013), whose permittivity is the slab's own answer to a field in r²SCAN. With a hole the bands' fillings are held, with few or no empty bands, so VASP's warnings of too few bands and of their order are expected. The energy is minimised until a step gains under 3 meV, or for at most 16 steps (twice, if those still gain over 30), in PBEsol from the ground state's orbitals, and then in each other functional from the last one's. That aims at the state which grows out of the ground state, though where the hole pulls an empty level down, electrons can drift into it. HSE06 took one point of that mesh, plus r²SCAN's change from there to the whole mesh. Charges are Bader's, from critic2, and count the hole's own. They're only a rough guide to a shift, since a hole makes its atom's basin swell, and the border between two atoms of one element moves easily. So a species' gain of Bader electrons overstates what the hole draws from the slab, most of all where its atom is bonded to the surface. A bond here is a distance within about 0.4 Å of the sum of two covalent radii.", "scale": "The calculation gives only differences, so each functional is made to match one measured line of each element, which no shift depends on: Sn 3d5/2 at 484.9 eV from the Fermi level in white tin (as given by the X-Ray Data Booklet), with HSE06 made to match r²SCAN on SnMe4 gas instead; N 1s at 405.52 eV in NH3 gas (as given by Jana and Herbert, 2023); C 1s at 290.84 eV in CH4 gas (as given by Wang and Chong, 2025); Si 2p3/2 at 107.1 eV in SiH4 gas (our estimate from the 107.3 eV that Ozaki et al., 2016 give for Si 2p, which we take for the doublet's centre); F 1s at 694.31 eV in HF gas (as given by Beach, 1985). ", "known_errors": "Our lab check was on bare and ended faces of Si, Ge, diamond and SiC, small organic molecules on Si and Ge, and bare III–V faces. r²SCAN missed 31 measured shifts between two lines of one element in one sample by 0.12 eV on average, or 25% of their mean size (HSE06 by 0.12 eV and PBEsol by 0.14 eV), and by 0.6 at most, and had the right sign in 24 of the 25 of 0.2 eV or more. It missed 6 distances between lines of unlike elements by 0.17 eV on average, or 0.06% (HSE06 by 0.16 eV and PBEsol by 0.24 eV), and by 0.3 at most. In a change of those from one species or surface to another it missed by 0.23 eV, or 25% of the changes' mean size. That met our own marks. It had no case like this one, with such a species on this sort of substrate, so these values' errors may be larger. The scale of Sn is set in a metallic crystal, and carries over to other materials less well. On such scales r²SCAN's binding energies of gases were off from measurements by -0.1 to +0.1 eV for Sn, -1.2 to -0.3 eV for Ti, -1.1 to -0.3 eV for Cr, +0.3 to +0.4 eV for Fe and +0.2 to +0.9 eV for Co (at most 0.3%), and no other element was tested. A distance between such a line and another element's has that error too, and shifts between like compounds should be surer. On the molecules by which we chose the PAW files, r²SCAN's shifts differed on average from those of all-electron PySCF, whose whole core relaxes, by 0.03 eV for Sn (1%; 5 molecules; 0.17 eV in the final-state part alone), 0.04 eV for N (1%; 8 molecules; 0.02 eV in the final-state part alone), 0.05 eV for C (1%; 10 molecules; 0.03 eV in the final-state part alone), 0.18 eV for Si (7%; 6 molecules; 0.11 eV in the final-state part alone) and 0.03 eV for F (3%; 8 molecules; 0.01 eV in the final-state part alone). In tests on a few insulators and semiconductors, a line moved by 0.03 eV on average and 0.16 at most with the holes twice as far apart, at the same coverage (21 holes, in PBEsol); by 0.03 eV on average and 0.10 at most with a thicker slab (9 holes, in PBEsol); by 0.01 eV on average and 0.08 at most with a finer k-mesh (15 holes, in PBEsol); by 0.03 eV on average and 0.13 at most with a cutoff of 600 eV and exact projectors (9 holes, in r²SCAN). No shift of a surface species from a free molecule was checked against measurements, and such a one also has the error of the face's vacuum level. The lines are for this coverage, and include the field of the species in the other cells. In three PBEsol tests outside metals, a quarter of the coverage moved a line by 0.14 to 0.37 eV, or 14 to 27% of the species' change to the vacuum level. A line also depends on its structure: bonds 0.02 Å shorter moved one molecule's Hf 4f by 0.22 eV.", "substrate": {"about": "Its own lines are of a hole on one atom near the clean slab's middle, which is only 6 Å under its outermost atoms, moved by their initial-state shifts to the mean of that element's atoms there.", "binding_energy_eV": {"Si 2p3/2": {"r²SCAN": 105.54, "HSE06": 105.72, "PBEsol": 105.63}}, "standard_deviation_of_those_atoms'_levels_in_r²SCAN_eV": {"Si": 0.11}, "electronic_permittivity_in_the_slab's_middle_in_r²SCAN": 11.3, "change_of_the_vacuum_level_from_the_clean_face's_in_r²SCAN_eV": -1.37}, "lines": [{"line": "Sn 3d5/2", "atom": "Sn1", "which_is": "Sn in C6H18N3Sn, bonded to 3 N, and to F of the surface", "atoms_like_it_with_itself": 1, "bond_lengths_ang": {"N": [2.0, 2.02, 2.02], "surface F": [2.0]}, "height_over_the_clean_face's_outermost_heavy_atom_ang": 2.2, "binding_energy_eV": {"r²SCAN": 492.57, "HSE06": 492.7, "PBEsol": 492.33}, "shifts": [{"from": "free Sn(NMe2)4's Sn bonded to 4 N", "eV": {"r²SCAN": 1.09, "HSE06": 1.11, "PBEsol": 1.0}, "initial-state_part_in_r²SCAN_eV": 1.99, "final-state_part_in_r²SCAN_eV": -0.9}], "in_r²SCAN": {"bader_charge_without_and_with_the_hole_e": [2.18, 2.39], "species'_gain_of_bader_electrons_with_the_hole": 0.17, "correction_for_the_hole's_images_already_included_eV": 3.34}}, {"line": "N 1s", "atom": "N2", "which_is": "N in C2H6N, bonded to 2 C, and to Si of the surface", "atoms_like_it_with_itself": 1, "bond_lengths_ang": {"C": [1.45, 1.46], "surface Si": [1.72]}, "height_over_the_clean_face's_outermost_heavy_atom_ang": 0.2, "binding_energy_eV": {"r²SCAN": 404.02, "HSE06": 404.07, "PBEsol": 404.12}, "shifts": [{"from": "free Sn(NMe2)4's N bonded to 2 C and Sn", "eV": {"r²SCAN": 0.64, "HSE06": 0.63, "PBEsol": 0.58}, "initial-state_part_in_r²SCAN_eV": 1.96, "final-state_part_in_r²SCAN_eV": -1.32}], "in_r²SCAN": {"bader_charge_without_and_with_the_hole_e": [-1.54, -1.35], "species'_gain_of_bader_electrons_with_the_hole": 0.23, "correction_for_the_hole's_images_already_included_eV": 2.9}}, {"line": "C 1s", "atom": "C3", "which_is": "C in C2H6N, bonded to 3 H and N", "atoms_like_it_with_itself": 2, "bond_lengths_ang": {"H": [1.09, 1.09, 1.1], "N": [1.46]}, "height_over_the_clean_face's_outermost_heavy_atom_ang": 1.2, "binding_energy_eV": {"r²SCAN": 291.14, "HSE06": 291.16, "PBEsol": 291.07}, "shifts": [{"from": "free Sn(NMe2)4's C bonded to 3 H and N", "eV": {"r²SCAN": 0.17, "HSE06": 0.18, "PBEsol": 0.12}, "initial-state_part_in_r²SCAN_eV": 1.56, "final-state_part_in_r²SCAN_eV": -1.39}], "in_r²SCAN": {"bader_charge_without_and_with_the_hole_e": [0.32, -0.77], "species'_gain_of_bader_electrons_with_the_hole": 0.17, "range_of_the_like_atoms'_initial-state_shifts_from_this_one_eV": [0.0, 0.29], "correction_for_the_hole's_images_already_included_eV": 3.06}}, {"line": "N 1s", "atom": "N4", "which_is": "N in C6H18N3Sn, bonded to 2 C and Sn", "atoms_like_it_with_itself": 3, "bond_lengths_ang": {"C": [1.45, 1.45], "Sn": [2.02]}, "height_over_the_clean_face's_outermost_heavy_atom_ang": 2.6, "binding_energy_eV": {"r²SCAN": 404.03, "HSE06": 404.09, "PBEsol": 404.15}, "shifts": [{"from": "free Sn(NMe2)4's N bonded to 2 C and Sn", "eV": {"r²SCAN": 0.65, "HSE06": 0.65, "PBEsol": 0.61}, "initial-state_part_in_r²SCAN_eV": 1.75, "final-state_part_in_r²SCAN_eV": -1.1}], "in_r²SCAN": {"bader_charge_without_and_with_the_hole_e": [-1.25, -1.17], "species'_gain_of_bader_electrons_with_the_hole": 0.14, "range_of_the_like_atoms'_initial-state_shifts_from_this_one_eV": [-0.12, 0.02], "correction_for_the_hole's_images_already_included_eV": 3.32}}, {"line": "C 1s", "atom": "C5", "which_is": "C in C6H18N3Sn, bonded to 3 H and N", "atoms_like_it_with_itself": 6, "bond_lengths_ang": {"H": [1.09, 1.1, 1.1], "N": [1.46]}, "height_over_the_clean_face's_outermost_heavy_atom_ang": 3.2, "binding_energy_eV": {"r²SCAN": 291.45, "HSE06": 291.47, "PBEsol": 291.42}, "shifts": [{"from": "free Sn(NMe2)4's C bonded to 3 H and N", "eV": {"r²SCAN": 0.49, "HSE06": 0.49, "PBEsol": 0.48}, "initial-state_part_in_r²SCAN_eV": 1.4, "final-state_part_in_r²SCAN_eV": -0.91}], "in_r²SCAN": {"bader_charge_without_and_with_the_hole_e": [0.43, -0.75], "species'_gain_of_bader_electrons_with_the_hole": 0.11, "range_of_the_like_atoms'_initial-state_shifts_from_this_one_eV": [-0.08, 0.15], "correction_for_the_hole's_images_already_included_eV": 3.43}}, {"line": "Si 2p3/2", "atom": "Si6", "which_is": "surface Si bonded to 3 Si, and to N of the species", "atoms_like_it_with_itself": 1, "bond_lengths_ang": {"Si": [2.37, 2.39, 2.41], "species N": [1.72]}, "height_over_the_clean_face's_outermost_heavy_atom_ang": -1.4, "binding_energy_eV": {"r²SCAN": 105.98, "HSE06": 106.16, "PBEsol": 105.99}, "shifts": [{"from": "the substrate's own line", "eV": {"r²SCAN": 0.43, "HSE06": 0.44, "PBEsol": 0.36}, "initial-state_part_in_r²SCAN_eV": 0.09, "final-state_part_in_r²SCAN_eV": 0.34}], "in_r²SCAN": {"bader_charge_without_and_with_the_hole_e": [1.05, -0.2], "correction_for_the_hole's_images_already_included_eV": 2.72}}, {"line": "F 1s", "atom": "F7", "which_is": "surface F bonded to Sn of the species", "atoms_like_it_with_itself": 1, "bond_lengths_ang": {"species Sn": [2.0]}, "height_over_the_clean_face's_outermost_heavy_atom_ang": 0.4, "binding_energy_eV": {"r²SCAN": 690.03, "HSE06": 689.98, "PBEsol": 689.92}, "in_r²SCAN": {"bader_charge_without_and_with_the_hole_e": [-0.76, -0.04], "correction_for_the_hole's_images_already_included_eV": 3.07}}], "agreement_of_the_functionals": {"shifts_whose_sign_they_agree_on": 6, "shifts_whose_sign_they_disagree_on": 0, "their_mean_span": "0.06 eV, or 11% of the shifts' mean size"}, "clean_face's_top_atoms'_binding_energies_in_r²SCAN_eV": ["F bonded to Si, 0.0 Å deep: 691.65", "Si bonded to F and 3 Si, 1.5 Å deep: 106.64", "Si bonded to 4 Si, 2.7 Å deep: 105.44"], "structure": {"about": "In Å, with z along the outward normal. The atoms with lines are numbered, and the rest of the species and the slab's nearest atoms follow.", "cell_ang": [[10.872, 0.0, 0.0], [0.0, 10.872, 0.0], [0.0, 0.0, 26.0]], "atoms": ["Sn1 0.00 0.00 0.00", "N2 0.13 3.82 -2.06", "C3 1.14 3.86 -1.01", "N4 -1.32 -1.50 0.33", "C5 2.80 0.48 0.91", "Si6 0.52 3.30 -3.65", "F7 -0.08 0.77 -1.85", "N 1.87 -0.56 0.47", "C 2.53 -1.60 -0.31", "H 3.37 0.90 0.08", "H 3.50 0.04 1.62", "H 2.26 1.29 1.41", "H 1.82 -2.36 -0.62", "H 3.30 -2.08 0.30", "H 3.02 -1.20 -1.21", "C -2.61 -1.41 -0.34", "C -0.83 -2.86 0.41", "H -3.01 -0.40 -0.28", "H -3.32 -2.09 0.14", "H -2.56 -1.70 -1.41", "H -0.68 -3.33 -0.57", "H 0.12 -2.89 0.96", "H -1.55 -3.47 0.97", "C -0.84 4.89 -1.98", "H -0.41 5.88 -2.23", "H -1.67 4.70 -2.66", "H -1.26 4.96 -0.97", "H 1.84 3.04 -1.12", "H 0.66 3.75 -0.03", "H 1.70 4.81 -1.01", "C -0.65 1.39 2.50", "N -0.53 1.64 1.07", "C -1.65 2.42 0.56", "H 0.19 0.80 2.86", "H -1.58 0.87 2.77", "H -0.64 2.35 3.03", "H -1.55 2.56 -0.52", "H -1.64 3.41 1.03", "H -2.63 1.96 0.77", "Si -1.29 2.41 -4.90", "F 2.81 6.50 -2.27", "Si 1.39 5.10 -4.95", "F 2.75 1.14 -2.28", "Si 2.22 1.59 -3.74", "F -0.04 -1.78 -2.35", "F -2.78 1.03 -2.27", "F -2.98 -4.12 -2.22", "Si -0.52 -1.14 -3.76", "F -5.36 -1.71 -2.26", "Si -2.23 0.60 -3.72", "Si -3.28 -3.79 -3.77", "Si 3.18 6.06 -3.79", "Si -4.98 -2.08 -3.78", "Si -4.16 -5.63 -4.95", "Si 1.28 -0.19 -4.95", "Si -0.02 1.12 -6.41", "Si 2.70 3.84 -6.43", "Si -1.45 -2.92 -4.97"]}, "run_times": ["the ground state of a slab in VASP, in PBEsol and then r²SCAN, with its answer to a field (117 atoms): 779 s on 16 vCPUs (AMD EPYC).", "the ground state of a slab in VASP, in PBEsol and then r²SCAN and then HSE06 (117 atoms): 845 s on 16 vCPUs (AMD EPYC).", "a core hole of a slab in VASP, in PBEsol and then r²SCAN, 7 runs (117 atoms): 310 to 411 s each on 16 vCPUs (AMD EPYC, Intel Xeon).", "a core hole of a slab in VASP, in PBEsol and then r²SCAN and then HSE06, 7 runs (117 atoms): 524 to 768 s each on 16 vCPUs (AMD EPYC, Intel Xeon)."]}